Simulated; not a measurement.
{"formula": "K2OsO4", "space_group": "C2/m", "property": "refractive index and optical absorption", "method": {"name": "r²SCAN by independent particles, moved to HSE06's gap, without excitons, local fields, phonons or spin–orbit coupling", "program": "dft", "known_error": "We have no test on magnets, and in our tests on 54 other crystals with direct gaps over 1.2 eV, it missed the refractive index measured below the gap by 3% on average."}, "notes": ["In a magnet one shift for all transitions is crude, and those within an ion's own shell, which colour many such crystals, are missing. If p, d or f levels of Os form a band edge, spin–orbit coupling mixes them, which can brighten a weak or forbidden transition, though not one that parity forbids.", "Spin–orbit coupling, which is left out, may change the gap and this spectrum.", "The onsets share the error of HSE06's gap. In our one test on a magnet of a 4d or 5d metal HSE06's gap was about 2 eV wider than the measured one, and in 44 magnetic insulators of 3d metals it missed by 0.7 eV on average.", "The remaining notes are on the crystal's structure and ground state.", "With spin–orbit coupling a gap in r²SCAN is usually too narrow, so it needn't be nearer the real one than the gap without.", "The magnetic orders were compared without spin–orbit coupling, which is strong on Os, and can change which is lowest.", "r²SCAN can choose the wrong magnetic order, or give one to a crystal that really has none."], "caution": "The crystal's structure or ground state is in some doubt; see the notes after the results.", "structure": {"cell": {"a": 12.447, "b": 6.027, "c": 7.526, "beta": 116.05}, "sites": [["K", "4i", 0.012, 0, 0.2365], ["K", "4i", 0.3439, 0, 0.2478], ["Os", "4i", 0.3246, 0, 0.7731], ["O", "4i", 0.1653, 0, 0.6239], ["O", "4i", 0.413, 0, 0.639], ["O", "8j", 0.1423, 0.2567, 0.0744]], "relaxed_in": "r²SCAN", "starting_structure": "a calculated one, made by putting other elements into a structure from the Materials Project or the Crystallography Open Database and relaxing it with the learned potential PET-OMat"}, "values": {"refractive_index_at_long_wavelengths": 1.82, "electronic_permittivity": 3.31, "refractive_index_at_589_nm": 1.9, "refractive_index_at_589_nm_by_polarisation": {"nearly perpendicular to the ab plane": 1.86, "at 9° from a": 1.92, "at 7° from b": 1.94}, "birefringence_at_long_wavelengths": 0.046, "birefringence_at_589_nm": 0.08, "abbe_number": null, "onset_of_direct_absorption_at_1_per_μm_eV": 2.52, "onset_above_band_gap_eV": 0.08, "onset_of_direct_absorption_at_10_per_μm_eV": 2.71, "direct_absorption_at_589_nm_per_μm": 0, "efficiency_of_an_ideal_solar_cell_0.5_μm_thick_by_direct_absorption_percent": 10.8}, "ground_state": {"method": "r²SCAN", "program": "dft", "energy_above_hull_meV_per_atom": 64, "magnetic_order": "antiferromagnetic", "kind_of_order_is_decided_in_this_method": false}, "notes_on_the_results": {"notes": ["Every transition is moved up by 1.20 eV, which makes the least direct gap 2.45 eV, as in HSE06. That is also its band gap, to within 0.02 eV.", "The transition across r²SCAN's least direct gap is forbidden or nearly so: its Kane energy 2|p|²/m is under 0.01 eV. The first transition at that point whose mean Kane energy is 1 eV or more lies 3.05 eV higher.", "The polarisations' onsets lie close together: their spread, from where one reaches 1 per μm to where all do, is 0.07 eV.", "Up to 9 eV, the mean ε₂, smoothed by 0.1 eV, has 5 peaks, of which the lowest in energy and the most prominent are 1.1 at 2.7 eV, 1.0 at 3.3 eV, 5.0 at 5.7 eV and 4.1 at 6.9 eV.", "The mean index rises by 0.1649 from 656 to 486 nm, for an Abbe number of 5.5, which doesn't count, since the crystal absorbs at or near those wavelengths.", "Sunlight (AM1.5G) offers 7.0 mA/cm² above the band gap of 2.44 eV, of which a film 500 nm thick on a mirror, with no reflection at its front, absorbs 5.5. With only the radiative loss of a perfect absorber with that gap, a film's efficiency would be 10.8%.", "The remaining notes are on the crystal's structure and ground state.", "Started from a learned potential's guess instead, DFT relaxes the crystal into another form, with space group C2/m and 18.02 Å³ per atom, which is 10 meV per atom lower.", "The crystal lies 64 meV per atom above another structure of this formula, one from our own calculations in space group Amm2.", "Without a U, the gap in r²SCAN of a compound with moments on an open d shell can be several times too narrow."]}, "run_times": {"this_property": ["HSE06 single point with band energies (28 atoms, 18 k-points, bands at 6 k-points, spin-polarised): 31 s on 32 vCPUs (AMD EPYC).", "r²SCAN single point with independent-particle optics (28 atoms, 108 k-points, 236 bands, k·p interpolation between the k-points, spin-polarised): 5.7 min on 16 vCPUs (Intel Xeon).", "r²SCAN single point with independent-particle optics (28 atoms, 108 k-points, 1 k-point for the optics, 58 empty bands, spin-polarised): 2.5 min on 16 vCPUs (Intel Xeon).", "Together these used 2.5 vCPU-hours."]}}